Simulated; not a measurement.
{"material": "amorphous SiO₂/largely crystalline HfO₂ with an oxide layer of 50% Ag and 50% Dy", "family": "dipole layers between amorphous silica and largely crystalline hafnia", "design": {"dopant": "Ag", "codopant": "Dy", "share": 50}, "added_cations_1e14_per_cm2": {"Ag": 3.63, "Dy": 3.63}, "method": "Learned potentials made this structure. NEP89 quenched the two films, and PET-MAD relaxed them, and then, with every mass set to 25 u, melted the middle of the stack at 5000 K, held it at 3200 K for 4.5 ps, cooled it to 1400 K in 9 ps and then to 100 K, and relaxed it. r²SCAN in our DFT code at 500 eV (PAW, Γ point, dipole correction) then relaxed it for up to 12 steps, towards 0.12 eV/Å. Atoms tagged 0 stayed where the potentials put them, and those tagged 2 moved as one body. The undoped stacks' and crystalline oxides' values were calculated beforehand in our DFT code, with the same PAW files. A threshold shift is the vacuum step of a blank, which is the same stack with a layer of HfO₂, less this stack's. The learned potential is poor for open 4f shells, so it melted Y in place of Dy, and only the DFT relaxation tells the two apart. There Dy is trivalent, with its 4f electrons held in the core, so their levels are left out of the gap.", "check_against_measurements": "This method missed its check: for six elements, differences between mean shifts were 0.32 V off, where 0.25 was allowed and predicting no change gives 0.44. That supports a large change's direction, and not its size. The other quantities are unchecked. No measured shift was compared for Ag. Measured with Dy alone, in other stacks: about −0.25 V from a 1 nm cap, of which an unknown share reached the interface (Van Elshocht et al., Journal of Vacuum Science and Technology B 27, 209, 2009).", "limits": "There is no silicon channel, gate metal or fixed charge, and the layer was put at the interface by hand. The potentials have no explicit long-range electrostatics. PET-MAD's energies favour large dipoles more than r²SCAN's do, so it probably exaggerates differences between layers. The slab's free faces can set its gap. The melt's height is fixed by an assumed volume for each oxide, which the added thickness mostly repeats.", "note": "This is one small glass. Its step scatters from glass to glass by 0.6 to 1.2 V, depending on the layer, so only the mean of many is a prediction. A state's shares are as our DFT code divides it among the atoms, and another division would give other shares.", "caution": "Some of these results are doubtful; see the notes after them.", "zero_of_the_shifts": "The blank only adds HfO₂ to HfO₂, which should shift nothing, yet its vacuum step lies 0.26 ± 0.05 V from that of the stack with no layer, for an unknown cause. So the zero of these shifts is unsure by about that much, and those from the blank were mostly more negative than the measured ones.", "threshold_shift_of_all_cells_V": {"mean": -0.834, "standard_error": 0.084, "cells": 120, "mean_from_the_stack_with_no_layer": -0.566}, "r2SCAN": {"vacuum_step_hafnia_less_silica_eV": 0.708, "slab_gap_eV": 3.072, "highest_filled_state_shares": {"Si": 0.02, "O": 0.4, "Hf": 0.01, "Dy": 0.0, "Ag": 0.57}, "lowest_empty_state_shares": {"Si": 0.05, "O": 0.53, "Hf": 0.13, "Dy": 0.06, "Ag": 0.24}, "threshold_shift_V": -1.104, "largest_force_left_eV_per_angstrom": 0.102, "dopants": {"Ag": {"effective_coordination_number": 4.03, "oxygen_bond_angstrom": 2.392, "share_of_its_oxygens_on_Si": 0.67, "share_of_its_oxygens_on_Hf": 0.5}, "Dy": {"effective_coordination_number": 5.45, "oxygen_bond_angstrom": 2.26, "share_of_its_oxygens_on_Si": 0.43, "share_of_its_oxygens_on_Hf": 0.62}}, "Si_O_Si_bridges": 43, "oxygens_on_one_Si": 10, "O_O_bonds": 0}, "structure_from_the_learned_potentials": {"cell_angstrom": [10.5, 10.5, 30.0], "elements": "Si O O Si Si Si Si O O Si Si O Si O O O O O O Si O O Si O O O O Si O Si O Si O O O O O O Si O O O Si O Si O Si Si O Si O Si Si O O Si O O O O O O O Si O Si O O O O O O O O O O Hf O O O O O O Hf Hf O Hf Hf Hf Hf O Hf O O Hf Hf Hf O O O O O O Hf Hf O O O O O O O Hf O O Hf O O O O O Hf O Hf O O O O O O O Hf O Hf O Hf Hf O O O Hf O Hf Hf O Dy Ag O Dy O O Ag Dy Ag Dy O Ag O O O", "tags": "1110011111001010100011011001101010001010101110000111001010011011011101011112112112111111121112112111212211211121221112212111221212211211211122111111111111111111", "positions_angstrom": [[2.374, 1.927, 11.498], [4.282, 4.385, 10.788], [3.131, 8.178, 11.758], [3.596, 3.694, 6.726], [5.059, 10.08, 8.546], [8.581, 4.563, 11.893], [2.364, 6.801, 12.143], [8.987, 0.739, 12.312], [2.938, 0.876, 12.568], [4.623, 8.808, 11.465], [6.963, 6.134, 8.314], [6.933, 4.547, 8.604], [10.28, 0.261, 11.446], [4.485, 0.013, 5.336], [4.856, 3.536, 13.279], [4.47, 0.942, 7.85], [2.353, 3.452, 12.147], [0.477, 1.61, 7.993], [4.698, 9.013, 7.399], [1.615, 8.083, 7.185], [3.39, 5.774, 12.868], [10.245, 5.875, 9.438], [4.222, 6.594, 6.679], [10.275, 4.48, 11.523], [7.986, 3.535, 10.819], [10.227, 4.294, 7.336], [6.672, 10.283, 8.713], [5.523, 10.204, 14.115], [9.212, 9.599, 14.561], [5.058, 1.201, 6.333], [9.359, 1.73, 14.64], [3.952, 9.093, 5.935], [10.05, 10.466, 9.86], [4.401, 7.62, 5.399], [2.312, 8.982, 5.976], [0.42, 6.954, 7.113], [1.063, 7.02, 13.109], [8.428, 6.353, 7.611], [4.312, 3.165, 9.726], [5.656, 6.439, 7.422], [0.525, 9.626, 12.304], [4.059, 3.789, 8.274], [8.601, 0.481, 13.892], [3.25, 1.986, 10.162], [7.174, 3.222, 9.484], [4.502, 2.638, 5.882], [7.608, 0.792, 7.814], [0.862, 3.185, 7.81], [8.03, 2.126, 8.685], [7.217, 7.376, 11.168], [0.764, 1.63, 11.421], [0.777, 4.929, 10.284], [9.959, 5.845, 7.852], [2.048, 3.235, 6.71], [8.15, 8.582, 11.527], [10.395, 0.1, 8.247], [6.998, 7.089, 9.576], [1.39, 3.783, 9.237], [3.802, 5.15, 6.078], [4.537, 9.555, 10.0], [6.986, 0.442, 14.147], [8.996, 0.065, 7.385], [1.955, 10.286, 14.852], [3.855, 4.294, 12.365], [0.916, 9.347, 7.986], [2.826, 1.01, 14.19], [5.772, 2.499, 9.809], [5.648, 7.563, 11.628], [6.688, 1.162, 6.498], [1.866, 5.997, 10.798], [2.917, 7.122, 7.594], [7.848, 5.973, 11.789], [7.308, 9.86, 17.969], [1.714, 0.77, 20.329], [0.093, 5.713, 19.688], [6.79, 0.25, 24.664], [0.188, 4.053, 18.479], [0.214, 4.578, 14.966], [8.72, 6.026, 23.024], [3.425, 7.879, 21.0], [4.407, 3.022, 17.813], [9.984, 3.986, 22.283], [2.034, 2.318, 14.61], [0.717, 8.772, 14.198], [8.572, 8.674, 16.497], [7.361, 7.164, 16.06], [2.752, 9.373, 19.552], [5.044, 6.97, 20.092], [0.258, 2.341, 21.335], [5.318, 5.826, 23.533], [9.168, 7.514, 20.962], [5.62, 2.205, 21.685], [8.958, 10.229, 20.2], [3.63, 9.418, 23.492], [6.108, 10.007, 19.743], [10.35, 5.98, 21.733], [7.657, 7.604, 22.318], [0.89, 8.564, 20.008], [1.63, 2.968, 17.567], [4.694, 8.826, 18.862], [6.702, 4.828, 24.508], [3.3, 5.44, 15.664], [0.422, 7.527, 22.788], [5.55, 9.869, 23.473], [0.413, 7.35, 18.486], [6.57, 8.347, 20.672], [7.464, 2.693, 22.574], [6.071, 6.182, 21.705], [6.51, 1.578, 19.658], [5.48, 6.431, 18.177], [2.042, 2.489, 22.408], [7.053, 4.55, 19.222], [2.794, 0.561, 22.236], [6.116, 7.897, 23.644], [2.279, 8.122, 17.938], [7.447, 5.939, 17.707], [4.096, 2.64, 20.409], [6.436, 0.282, 21.856], [4.676, 4.113, 22.51], [9.169, 4.727, 17.353], [3.564, 6.558, 24.036], [3.017, 4.167, 21.423], [3.01, 0.259, 17.967], [1.431, 6.059, 15.497], [8.599, 9.284, 22.935], [9.943, 0.818, 22.379], [4.355, 0.748, 14.757], [8.955, 2.413, 24.613], [10.406, 7.67, 15.835], [1.891, 5.652, 22.001], [4.51, 1.304, 23.06], [2.826, 2.023, 18.891], [1.584, 3.467, 20.035], [8.232, 0.942, 23.494], [5.363, 8.974, 15.13], [10.159, 9.296, 21.602], [8.356, 4.069, 23.709], [9.782, 2.443, 19.458], [4.129, 10.498, 20.699], [9.938, 10.102, 17.345], [2.514, 7.685, 22.791], [1.509, 9.616, 22.54], [8.823, 0.698, 18.538], [6.439, 3.04, 18.217], [6.64, 4.406, 16.541], [3.513, 9.172, 16.386], [0.598, 1.318, 16.436], [8.93, 7.457, 18.092], [0.327, 3.148, 13.446], [3.757, 5.39, 19.938], [2.353, 7.872, 15.081], [4.647, 3.29, 15.413], [3.672, 5.146, 17.734], [5.218, 6.619, 15.078], [8.463, 3.626, 15.583], [5.097, 9.874, 12.591], [10.058, 7.888, 10.681], [8.609, 3.958, 13.357], [7.931, 2.124, 17.238], [1.338, 5.696, 17.509]]}, "structure_after_r2SCAN": {"cell_angstrom": [10.5, 10.5, 30.0], "elements": "Si O O Si Si Si Si O O Si Si O Si O O O O O O Si O O Si O O O O Si O Si O Si O O O O O O Si O O O Si O Si O Si Si O Si O Si Si O O Si O O O O O O O Si O Si O O O O O O O O O O Hf O O O O O O Hf Hf O Hf Hf Hf Hf O Hf O O Hf Hf Hf O O O O O O Hf Hf O O O O O O O Hf O O Hf O O O O O Hf O Hf O O O O O O O Hf O Hf O Hf Hf O O O Hf O Hf Hf O Dy Ag O Dy O O Ag Dy Ag Dy O Ag O O O", "tags": "1110011111001010100011011001101010001010101110000111001010011011011101011112112112111111121112112111212211211121221112212111221212211211211122111111111111111111", "positions_angstrom": [[2.405, 1.948, 11.452], [4.303, 4.427, 10.747], [3.212, 8.204, 11.767], [3.596, 3.694, 6.726], [5.059, 10.08, 8.546], [8.645, 4.598, 11.88], [2.416, 6.842, 12.122], [9.053, 0.777, 12.289], [2.99, 0.922, 12.529], [4.696, 8.85, 11.479], [6.963, 6.134, 8.314], [6.933, 4.547, 8.604], [10.333, 0.291, 11.424], [4.485, 0.013, 5.336], [4.858, 3.491, 13.192], [4.47, 0.942, 7.85], [2.368, 3.486, 12.067], [0.477, 1.61, 7.993], [4.698, 9.013, 7.399], [1.615, 8.083, 7.185], [3.39, 5.768, 12.843], [10.261, 5.879, 9.43], [4.222, 6.594, 6.679], [10.333, 4.519, 11.515], [8.046, 3.575, 10.8], [10.227, 4.294, 7.336], [6.672, 10.283, 8.713], [5.663, 10.315, 14.072], [9.324, 9.695, 14.562], [5.058, 1.201, 6.333], [9.52, 1.809, 14.6], [3.952, 9.093, 5.935], [10.071, 10.464, 9.853], [4.401, 7.62, 5.399], [2.312, 8.982, 5.976], [0.42, 6.954, 7.113], [1.129, 7.106, 13.089], [8.428, 6.353, 7.611], [4.346, 3.181, 9.719], [5.656, 6.439, 7.422], [0.606, 9.681, 12.289], [4.059, 3.789, 8.274], [8.723, 0.576, 13.884], [3.287, 1.999, 10.125], [7.201, 3.234, 9.494], [4.502, 2.638, 5.882], [7.608, 0.792, 7.814], [0.862, 3.185, 7.81], [8.03, 2.126, 8.685], [7.271, 7.404, 11.144], [0.807, 1.652, 11.356], [0.817, 4.958, 10.268], [9.959, 5.845, 7.852], [2.048, 3.235, 6.71], [8.223, 8.61, 11.439], [10.395, 0.1, 8.247], [6.977, 7.088, 9.573], [1.39, 3.783, 9.237], [3.802, 5.15, 6.078], [4.554, 9.566, 10.002], [7.104, 0.587, 14.101], [8.996, 0.065, 7.385], [2.076, 10.404, 14.844], [3.869, 4.304, 12.317], [0.916, 9.347, 7.986], [2.944, 1.114, 14.15], [5.802, 2.515, 9.833], [5.725, 7.613, 11.655], [6.688, 1.162, 6.498], [1.89, 6.062, 10.764], [2.917, 7.122, 7.594], [7.916, 6.011, 11.767], [7.544, 10.014, 17.873], [1.973, 0.924, 20.249], [0.351, 5.895, 19.584], [7.052, 0.398, 24.575], [0.448, 4.218, 18.418], [0.395, 4.705, 14.879], [8.981, 6.174, 22.935], [3.665, 8.021, 20.907], [4.63, 3.174, 17.732], [10.246, 4.134, 22.193], [2.176, 2.436, 14.56], [0.866, 8.875, 14.212], [8.703, 8.834, 16.51], [7.593, 7.278, 16.0], [2.991, 9.505, 19.462], [5.287, 7.122, 20.009], [0.515, 2.492, 21.264], [5.579, 5.974, 23.444], [9.425, 7.668, 20.885], [5.879, 2.365, 21.611], [9.165, 10.386, 20.138], [3.892, 9.565, 23.403], [6.346, 10.15, 19.683], [10.61, 6.131, 21.644], [7.918, 7.752, 22.228], [1.102, 8.74, 19.857], [1.89, 3.14, 17.488], [4.943, 8.976, 18.766], [6.964, 4.975, 24.418], [3.534, 5.574, 15.586], [0.684, 7.675, 22.698], [5.812, 10.016, 23.384], [0.629, 7.515, 18.335], [6.818, 8.485, 20.581], [7.725, 2.84, 22.485], [6.309, 6.327, 21.608], [6.756, 1.715, 19.582], [5.712, 6.549, 18.102], [2.303, 2.637, 22.319], [7.307, 4.661, 19.155], [3.056, 0.709, 22.147], [6.377, 8.044, 23.555], [2.561, 8.218, 17.86], [7.683, 6.056, 17.656], [4.345, 2.764, 20.332], [6.697, 0.43, 21.767], [4.937, 4.261, 22.421], [9.415, 4.864, 17.286], [3.825, 6.705, 23.946], [3.272, 4.311, 21.352], [3.219, 0.401, 17.882], [1.658, 6.159, 15.411], [8.86, 9.431, 22.846], [10.204, 0.966, 22.29], [4.472, 0.833, 14.696], [9.216, 2.561, 24.524], [10.655, 7.808, 15.889], [2.152, 5.8, 21.912], [4.772, 1.451, 22.971], [3.064, 2.165, 18.819], [1.841, 3.62, 19.953], [8.494, 1.09, 23.405], [5.578, 9.111, 15.125], [10.42, 9.444, 21.518], [8.618, 4.217, 23.62], [10.048, 2.584, 19.381], [4.381, 10.624, 20.611], [10.167, 10.214, 17.325], [2.775, 7.833, 22.702], [1.77, 9.764, 22.451], [9.072, 0.861, 18.49], [6.649, 3.168, 18.158], [6.857, 4.529, 16.485], [3.7, 9.306, 16.316], [0.83, 1.437, 16.462], [9.103, 7.59, 18.063], [0.431, 3.216, 13.423], [4.011, 5.53, 19.873], [2.55, 7.986, 14.958], [4.842, 3.457, 15.349], [3.885, 5.283, 17.677], [5.481, 6.72, 15.093], [8.667, 3.732, 15.568], [5.193, 9.946, 12.566], [10.189, 7.866, 10.847], [8.694, 4.008, 13.345], [8.137, 2.248, 17.179], [1.58, 5.831, 17.413]]}, "notes_on_the_results": {"known_limit": "Where our DFT code holds a lanthanide's 4f shell in the core, it uses pslibrary's PAW files with an added f projector. That projector was set by agreement with VASP, so a repeat in VASP isn't wholly independent. "}, "run_times": ["melt and quench of 2 cells with the learned potential PET-MAD, 64 runs (160 atoms): 2,062 to 4,887 s each on 4 vCPUs (AMD EPYC, Intel Xeon).", "r²SCAN relaxation in our DFT code, 120 runs (160 atoms): 135 to 909 s each on 16 vCPUs (AMD EPYC, Intel Xeon).", "HSE06 single point in our DFT code, 3 runs (160 atoms): 547 to 818 s each on 16 vCPUs (AMD EPYC)."]}